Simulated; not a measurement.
{"formula": "Hf3TaN", "space_group": "Pm-3m", "property": "surface energy and work function", "of": {"face": "(1 1 1)", "terminations": ["N, with Hf3Ta at 1.28 Å beneath it as cut", "Hf3Ta, with N at 1.28 Å beneath it as cut"]}, "method": {"name": "r²SCAN on a slab", "program": "dft", "known_error": "In our r²SCAN tests, work functions were 0.2 eV too low on average and up to 0.7 (37 faces of 16 crystals), and five elements' mean surface energies within 21% of measurement; compounds' are untested."}, "notes": ["The surface stress is rough: in our test on one face of a metal, it went from 0.8 to 1.9 N/m with the mesh and the thickness.", "The cut breaks 17.6 Hf–Hf (3.14 Å), 17.6 Hf–Ta (3.14 Å) and 8.8 Hf–N (2.22 Å) bonds per nm², for the two new faces together.", "The slab's two sides differ, so its energy and stress are their means, and any pair of numbers is in the order of the terminations.", "The slab is bare and stoichiometric. A learned potential (PET-OMat) chose its cut and starting positions, from which r²SCAN relaxed it, with its middle held. A reconstruction may have been missed, and no other thickness was tried.", "The values leave out spin–orbit coupling."], "values": {"mean_surface_energy_J_per_m2": 2.52, "work_function_eV": [4.57, 4.61], "mean_tensile_surface_stress_averaged_over_directions_N_per_m": 0.9, "outer_atoms_move_out_from_slab_middle_A": [{"N": -0.39}, {"Hf": -0.05, "Ta": -0.17}]}, "structure": {"cell": {"a": 4.44}, "sites": [["Hf", "3c", 0, 0.5, 0.5], ["Ta", "1a", 0, 0, 0], ["N", "1b", 0.5, 0.5, 0.5]], "relaxed_in": "r²SCAN", "starting_structure": "a calculated one from the Alexandria database", "slab": {"atoms": 30, "thickness_A": 15.4, "surface_cell": {"a": 6.28, "b": 6.28, "gamma": 60.0}}}, "ground_state": {"method": "r²SCAN", "program": "dft", "energy_above_hull_meV_per_atom": 82, "magnetic_order": "none"}, "notes_on_the_results": {"notes": ["Another cut of this face gives 2.5 J/m²."]}, "run_times": {"this_property": ["The learned potential PET-OMat, first guess at the structure, which DFT may not use (5 atoms): 12 s on 4 vCPUs (AMD EPYC).", "The learned potential PET-OMat, screening and relaxations of candidate slabs, 3 runs (at most 112 atoms): from 28 s (1 face) to 2.9 min (7 faces) on 16 vCPUs, summing to 4.3 min.", "r²SCAN relaxation in a fixed cell (20 atoms, 81 k-points, cell with vacuum, 5 steps): 3.6 min on 4 vCPUs (Intel Xeon Platinum 8259CL).", "r²SCAN relaxation in a fixed cell, 4 runs (cell with vacuum): from 32 s (30 atoms, 36 k-points, 5 steps) to 88 s (60 atoms, 24 k-points, 5 steps) on 16 vCPUs (AMD EPYC), summing to 4.0 min.", "r²SCAN single point, 4 runs: from 16 s (5 atoms, 2,535 k-points) to 1.9 min (20 atoms, 169 k-points, cell with vacuum) on 4 vCPUs, summing to 4.3 min.", "r²SCAN single point, 5 runs: from 35 s (30 atoms, 81 k-points, cell with vacuum) to 1.7 min (60 atoms, 45 k-points, cell with vacuum) on 16 vCPUs (AMD EPYC), summing to 4.5 min.", "Together these used 4.0 vCPU-hours.", "These runs were for 5 cuts of its faces together."]}}